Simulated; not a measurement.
{"formula": "CuSbF6", "space_group": "Fm-3m", "property": "Seebeck coefficient against doping and temperature", "of": {"carriers": "holes"}, "method": {"name": "Boltzmann equation at a constant relaxation time, on r²SCAN's bands with spin–orbit coupling", "program": "The DFT code and BoltzTraP2 26.3.1", "known_error": "In our tests on six undoped semimetals at 300 K, it had the wrong sign in four, and missed the measured coefficients by 9 to 177 μV/K. In later tests with the DFT code on ScAs and WSi₂, whose bands overlap by over 1 eV, it had the right signs, and missed their small coefficients by up to 7 μV/K. In our tests on 18 doped crystals with gaps under 1 eV in r²SCAN, it missed 76 measured coefficients by 24 μV/K in the median, and nine in ten by under 100."}, "notes": ["BoltzTraP2 interpolated the bands from 126 k-points that symmetry leaves distinct, and misses further points near the edges by about 2 meV.", "Each mass is that of one parabolic band with as many holes and the same conductivity or Seebeck coefficient. Those are of the holes alone, and count the undoped crystal's own among them.", "While one sign of carrier conducts, the coefficient depends on how the relaxation time changes with energy, and not on its length. The second set of values has scattering in proportion to the density of states, which in doped crystals missed measurements by more, nearly always falling short, and sometimes had the wrong sign. Among undoped semimetals it had the measured sign in CoSi, NbP, NbAs, TaAs and ScAs, but on r²SCAN's bands not in Fe₂VAl.", "Doping only moves the Fermi level in the static crystal's bands, which is crude at 10²¹ per cm³. Phonon drag and polarons are left out, and whether the crystal can be so doped or so heated isn't calculated.", "The remaining notes are on the crystal's structure and ground state.", "r²SCAN puts Cu's and Ag's filled d levels too high, so such a compound's gap is typically 1 to 2 eV too narrow, and can close."], "caution": "Some of these results are doubtful; see the notes after them.", "structure": {"cell": {"a": 8.066}, "sites": [["Cu", "4a", 0, 0, 0], ["Sb", "4b", 0.5, 0.5, 0.5], ["F", "24e", 0.259, 0, 0]], "relaxed_in": "r²SCAN", "starting_structure": "a calculated one, made by putting other elements into a structure from the Materials Project or the Crystallography Open Database and relaxing it with the learned potential PET-OMat"}, "values": {"net_doping_per_cm3": [1e+18, 1e+19, 1e+20, 1e+21], "seebeck_coefficient_microvolt_per_K": {"300 K": [-14, -13, -4, 67], "600 K": [-29, -29, -24, 25], "900 K": [-41, -40, -38, -5]}, "seebeck_coefficient_with_scattering_by_density_of_states_microvolt_per_K": {"300 K": [-95, -96, -105, -159], "600 K": [-77, -77, -82, -119], "900 K": [-69, -69, -72, -99]}, "conductivity_over_relaxation_time_1e18_per_ohm_m_s": {"300 K": [14, 14, 13, 15], "600 K": [21, 21, 21, 20], "900 K": [29, 29, 28, 25]}, "undoped_seebeck_coefficient_microvolt_per_K": {"300 K": -15, "600 K": -29, "900 K": -41}, "undoped_seebeck_coefficient_with_scattering_by_density_of_states_microvolt_per_K": {"300 K": -95, "600 K": -77, "900 K": -69}, "undoped_conductivity_over_relaxation_time_1e18_per_ohm_m_s": {"300 K": 14, "600 K": 21, "900 K": 29}, "undoped_carriers_of_each_sign_per_cm3": {"300 K": 2.7e+20, "600 K": 4.1e+20, "900 K": 5.6e+20}, "fermi_level_below_the_valence_band_top_eV": {"300 K": [-0.04, -0.04, -0.03, 0.0], "600 K": [-0.1, -0.1, -0.09, -0.04], "900 K": [-0.16, -0.16, -0.15, -0.09]}, "conductivity_mass_in_electron_masses": {"300 K": [3.3, 3.3, 3.3, 3.4], "600 K": [4.0, 4.0, 4.1, 4.2], "900 K": [4.8, 4.8, 4.8, 4.9]}, "seebeck_mass_in_electron_masses": {"300 K": [10, 10, 10, 9.5], "600 K": [7.3, 7.3, 7.3, 7.0], "900 K": [5.9, 5.9, 5.9, 5.7]}, "highest_power_factor_over_relaxation_time_1e10_W_per_m_K2_s": {"300 K": 6.7, "600 K": 1.2}, "doping_at_that_power_factor_per_cm3": {"300 K": 1e+21, "600 K": 1e+21}, "seebeck_coefficient_at_that_power_factor_microvolt_per_K": {"300 K": 67, "600 K": 25}, "overlap_of_these_bands_eV": 0.05}, "ground_state": {"method": "r²SCAN", "program": "dft", "energy_above_hull_meV_per_atom": 62, "magnetic_order": "none"}, "notes_on_the_results": {"notes": ["The undoped crystal's own electrons and holes change the coefficient by 10 μV/K or more up to 10²¹ per cm³ at 300 K, up to 10²¹ at 600 K and up to 10²¹ at 900 K, and the second set's often at heavier doping and lower temperature too. Those values, of which some even have their sign reversed, hang on the overlap, and on giving electrons and holes the same relaxation time. r²SCAN can close a real gap. HSE06 gives these bands a gap of 0.42 eV.", "The bands have an overlap of 0.05 eV, against a gap or overlap of under 0.05 eV without spin–orbit coupling. A narrow gap or an overlap can change much with the method, and these results with it.", "Within 0.3 eV of their top, the valence bands have maxima at X (3 valleys) and at Γ (one valley). Valleys with a barrier of under 15 meV between them count as one.", "If the real crystal has a gap, even HSE06 may leave it too narrow or closed, since the structure was relaxed without one, which can move the bonds that set it.", "The undoped values hang on the overlap, and the coefficient above all on the assumption that electrons and holes have the same relaxation time.", "The highest power factor is sought among the dopings of 10¹⁷ to 10²¹ per cm³ that give the coefficient the carriers' own sign, and leave the Fermi level within 0.5 eV of the overlap. At 300 and 600 K it is still rising at one of those limits. At 900 K there is no such doping. At 300 and 600 K its coefficient is under 100 μV/K in size, so the carriers' own conduction of heat would leave a poor thermoelectric."]}, "run_times": {"this_property": ["r²SCAN+SOC single point with band energies, 3 runs (8 atoms, 432 k-points): from 9 s (bands at 20 k-points) to 10 s (bands at 74 k-points) on 16 vCPUs (AMD EPYC), summing to 28 s.", "BoltzTraP2, band interpolation and Boltzmann transport (8 atoms, 6 bands, 126 irreducible k-points): 7 s on 4 vCPUs (Intel Xeon).", "BoltzTraP2, band interpolation and search for valleys (8 atoms, 6 bands, 126 irreducible k-points): 3 s on 4 vCPUs (Intel Xeon).", "Together these used 8.1 vCPU-minutes."]}}